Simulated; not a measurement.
{"formula": "RhCu3Al4", "space_group": "P4/mmm", "property": "Bader charges", "method": {"name": "r²SCAN, with Bader's analysis of the density", "program": "our DFT code", "known_error": "In our tests on over 100 crystals, our DFT code's and VASP's mean charges of an element differed by 0.01 e in the median, and by about 0.3 e at most, in perchlorates, where our DFT code's match a calculation with all the electrons."}, "notes": ["Sites are numbered by element in the order of the structure's list, and are given only where an element's atoms differ by 0.05 e or more.", "A Bader charge is not an oxidation state: in a salt it's usually smaller, and in an alloy it also counts how the atoms share the space.", "Our own script averages the atoms' charges, and gives any maximum of the density on a bond between two like atoms of a non-metal or metalloid to those atoms.", "Electrons between the atoms, as in an electride, count as an atom's unless the density has a maximum there."], "structure": {"cell": {"a": 2.968, "c": 11.821}, "sites": [["Rh", "1a", 0, 0, 0], ["Cu", "1b", 0, 0, 0.5], ["Cu", "2g", 0, 0, 0.252], ["Al", "2h", 0.5, 0.5, 0.1244], ["Al", "2h", 0.5, 0.5, 0.3741]], "relaxed_in": "r²SCAN", "starting_structure": "a calculated one from the Alexandria database"}, "values": {"mean_charges_e": {"Rh": -2.42, "Cu": -1.44, "Al": 1.68}, "charges_of_unlike_sites_e": {"Cu1": -1.48, "Cu2": -1.42, "Al1": 1.88, "Al2": 1.49}, "mean_basin_volumes_Å3": {"Rh": 22.6, "Cu": 17.8, "Al": 7.0}}, "ground_state": {"method": "r²SCAN", "program": "our DFT code", "energy_above_hull_meV_per_atom": 53, "magnetic_order": "none"}, "run_times": {"this_property": ["Our DFT code, r²SCAN single point with Bader charges (8 atoms, 864 k-points): 23 s on 4 vCPUs (AMD EPYC)."]}}